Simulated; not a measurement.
{"step": "SiC* → C* + Si*", "face": "C54-TiSi₂(111)", "about": "Part of a survey of atoms and small clusters of C, B, Si and P, some with N or O, which a precursor or co-reactant might leave in the thermal atomic layer deposition of TiSi2 on itself. The slab was cut from the crystal at rev-vdW-DF2's lattice (a = 4.805, b = 8.267, c = 8.541 Å), and is 6.9 Å thick, with its lowest 42% of atoms held and Si outermost. In rev-vdW-DF2 it had the lowest surface energy of 26 endings of 9 low-index faces that aren't polar, each in its smallest cell, at chemical potentials midway between those of the film's equilibria with its two neighbouring solids. In rev-vdW-DF2's tests of this slab with Cl, CO and an adatom, a finer k-mesh than the energies' moved an energy of adsorption by up to 0.01 eV (1.1%), a wider cell (where the site was the same) by 0.006 eV (0.5%), and more held layers by 0.04 eV (3.5%), where the percentages are of those energies' mean size. The film is taken to be this form of the crystal, though it may grow in another, or be amorphous.", "method": "Plane-wave PAW DFT in our DFT code. rev-vdW-DF2 made the structures and vibrations, from starts that learned potentials proposed, and r²SCAN+rVV10, optB88-vdW and RPBE are single points on those structures. optB88-vdW is close kin to rev-vdW-DF2, so their agreement shows little, and RPBE has no dispersion, so it binds large fragments too weakly. A star marks what is adsorbed. Each fragment is alone in its cell on a clean face, where a film that grows is crowded and rough. Energies are electronic, with no zero-point energy unless they say so. The slab is Ti24Si48, with its lowest 30 atoms held, in a cell of 1.36 nm² by 22.5 Å, with a dipole correction. Its k-mesh is 2×2 shifted for structures and 3×3 for energies, which are extrapolated from a Gaussian smearing of 0.2 eV. Each energy had a search for lower electronic states. rev-vdW-DF2's also tested for a magnet, and the other methods have spin only where it found one. Wavenumbers are with the slab held still, so by the reduced mass the stretch of a bond to one of its atoms is too low, by up to about half where that atom is much the lighter. Reactants and products are each at their lowest found, and apart, from runs that aren't among those timed here. Atoms count as bonded within 1.22 times the sum of their covalent radii plus 0.1 Å, and hollows of different stacking aren't told apart.", "search": "The learned potential PET-MAD began 18 scans and 40 guesses with the bonds half made, and refined the lowest, which it also tried at 24 other places. Another learned potential climbed from 32 copies of the lowest tops. DFT tried 2 of the lowest paths, and a lower one may exist. Moves between sites and conformers are taken to be faster than the step. One calculator jumped between all these structures, which is the likely cause of any warning on its trajectory's energy.", "known_errors": ["Against 15 barriers of small molecules on Ru, Rh, Ir and NiAl, derived from measurements (three are those of functionals that match molecular beams, one of them RPBE), the mean absolute error was 0.41 eV (46% of the mean size) in rev-vdW-DF2, 0.50 (55%) in r²SCAN+rVV10, 0.35 (39%) in optB88-vdW and 0.16 (18%) in RPBE. On average rev-vdW-DF2 put the 7 from the gas 0.56 eV (77%) too low, the 5 splittings on the surface 0.29 eV (31%) too low and the 3 recombinations 0.28 eV (22%) too high. In rev-vdW-DF2, 29 differences between them of over 0.2 eV (0.87 on average) were 58% off, and 86% had the right sign. So rev-vdW-DF2 missed our pass mark (0.2 eV and 25%, with differences under 50% off and 85% right in sign). RPBE met it. Trends between faces are barely tested. No measured case had a halogen, a precursor or a large ligand, or was on Mo or a silicide.", "No measured case had B, Si, P, a bare cluster or a C–C scission, and the error in an energy of formation grows with each atom.", "A random 162 steps were searched again on PET-MAD alone, about three times as hard and from another seed. In rev-vdW-DF2 its top was over 0.1 eV lower (about 14% of a typical barrier) in 24, and that much higher in 11. Only 10 of the lower ones were converged saddles that lead to the products, and those were at most 0.5 eV lower.", "As a test of the program alone, VASP made r²SCAN+rVV10 single points on the same structures for 1099 steps of smaller fragments without spin. Its barriers differed from our DFT code's by a mean 0.004 eV (0.6% of their mean size), and by at most 0.03."], "outcome": "The top is a saddle that was converged on DFT's forces, with a negative curvature along its mode. DFT relaxations from its two sides gave the structures before and after it. Those could stop at 0.05 eV/Å, so either may be a shelf and no true minimum.", "top_above_the_reactants_eV": {"rev-vdW-DF2": 1.25, "r²SCAN+rVV10": 1.37, "optB88-vdW": 1.18, "RPBE": 1.26, "range": "0.19 eV, 15% of their mean size (0.19 eV without RPBE)"}, "reaction_energy_eV": {"rev-vdW-DF2": 0.58, "r²SCAN+rVV10": 0.58, "optB88-vdW": 0.52, "RPBE": 0.53, "range": "0.06 eV, 11% of their mean size (0.06 eV without RPBE)", "signs": "agree"}, "rates": {"about": "By transition-state theory, at kT/h over the highest in free energy of the top and the two sides, with no tunnelling, diffusion or count of equivalent paths. Where two fragments meet, a constant is per site, and is to be multiplied by both coverages. The adsorbate's atoms vibrate harmonically on a rigid slab, with imaginary modes and those under 50 cm⁻¹ raised to that, which understates the entropy of what is loosely bound.", "°C": [200, 300, 400], "forward": {"rev-vdW-DF2_zero_point_change_to_the_top_eV": -0.02, "rev-vdW-DF2_prefactor_over_the_top_at_300_°C_per_s": "6.8e+12", "log10_rate_constant_per_s": {"rev-vdW-DF2": [-0.3, 2.0, 3.7], "r²SCAN+rVV10": [-1.6, 0.9, 2.7], "optB88-vdW": [0.5, 2.6, 4.2], "RPBE": [-0.4, 2.0, 3.6], "range": [2.1, 1.7, 1.5], "range_without_RPBE": [2.1, 1.7, 1.5]}}, "backward": {"rev-vdW-DF2_zero_point_change_to_the_top_eV": -0.02, "rev-vdW-DF2_prefactor_over_the_top_at_300_°C_per_s": "7.6e+12", "log10_rate_constant_per_s": {"rev-vdW-DF2": [6.0, 7.2, 8.1], "r²SCAN+rVV10": [4.7, 6.1, 7.2], "optB88-vdW": [6.1, 7.3, 8.1], "RPBE": [5.4, 6.7, 7.6], "range": [1.4, 1.2, 0.9], "range_without_RPBE": [1.4, 1.2, 0.9]}}}, "in_rev-vdW-DF2": {"apart": {"SiC*": "C to 2 Si and 2 Ti; Si to 2 Si and 2 Ti", "C*": "C to 3 Si and 2 Ti", "Si*": "Si to 3 Si and 2 Ti"}, "along_the_path": {"before": {"eV_against_the_top_on_the_structures_mesh": -1.25, "parting_C1–Si2_Å": 1.9, "bonded": "C to 2 Si and 2 Ti; Si to 2 Si and 2 Ti"}, "top": {"eV_against_the_top_on_the_structures_mesh": 0.0, "parting_C1–Si2_Å": 3.44, "bonded": "C to 2 Si and 2 Ti; Si to 3 Si and 1 Ti"}, "after": {"eV_against_the_top_on_the_structures_mesh": -0.07, "parting_C1–Si2_Å": 4.1, "bonded": "C to 2 Si and 2 Ti; Si to 2 Si and 1 Ti"}}, "at_the_top": {"bonds_to_the_slab_Å": {"C1–Si(s)": [1.8, 1.82], "C1–Ti(s)": [2.11, 2.16], "Si2–Si(s)": [2.41, 2.77, 2.83], "Si2–Ti(s)": [2.58]}, "bader_charge_e": -2.25, "bader_charges_e": {"C1": -2.24, "Si2": -0.01}, "work_function_eV": {"clean": 4.68, "with_it": 4.76}, "d_band_centre_of_the_bonded_atoms_when_clean_eV": 1.1, "largest_move_of_a_slab_atom_Å": 0.46, "wavenumbers_cm-1": "84i 158 278 374 415 865", "structure_Å": "C1 0.00 0.00 0.01; Si2 3.17 0.62 1.16; Ti(s) 1.17 0.58 -1.72; Ti(s) -1.86 -0.16 -0.98; Si(s) 0.14 -1.73 -0.49; Si(s) -0.35 1.76 0.26; Ti(s) 4.15 -0.17 -1.09; Si(s) 3.01 2.20 -0.65; Si(s) 2.65 -1.89 -0.01; Si(s) 5.42 1.86 0.10"}}, "notes_on_the_results": {"doubts": ["C* moves an atom of the slab by 1.31 Å, so it doesn't simply lie on the face as that was cut.", "Si* moves an atom of the slab by 0.77 Å, so it doesn't simply lie on the face as that was cut."]}, "run_times": ["a search for a fragment's poses with the learned potential PET-MAD (74 atoms): 165 s on 16 vCPUs (Intel Xeon).", "a search for a step's saddles with the learned potential PET-MAD (74 atoms): 410 s on 16 vCPUs (Intel Xeon).", "rev-vdW-DF2 search for a saddle and its ends in our DFT code, with the learned potential PET-MAD choosing the steps (74 atoms): 867 s on 16 vCPUs (Intel Xeon).", "rev-vdW-DF2 relaxation of a slab in our DFT code (72 atoms): 25 s on 16 vCPUs (AMD EPYC).", "rev-vdW-DF2 single point on a slab in our DFT code, with a search for lower electronic states, 3 runs (72 to 74 atoms): 15 to 543 s each on 16 vCPUs (AMD EPYC, Intel Xeon).", "r²SCAN+rVV10 single point on a slab in our DFT code, with a search for lower electronic states, 2 runs (72 to 74 atoms): 68 to 176 s each on 16 vCPUs (AMD EPYC, Intel Xeon).", "optB88-vdW single point on a slab in our DFT code, with a search for lower electronic states, 2 runs (72 to 74 atoms): 23 to 118 s each on 16 vCPUs (AMD EPYC, Intel Xeon).", "RPBE single point on a slab in our DFT code, with a search for lower electronic states, 2 runs (72 to 74 atoms): 31 s each on 16 vCPUs (AMD EPYC).", "searches for saddles and their ends with a learned potential, and not DFT (74 atoms): 16 s on one shared H100.", "rev-vdW-DF2 force constants of an adsorbate by finite differences in our DFT code (74 atoms): 354 s on 16 vCPUs (Intel Xeon)."]}